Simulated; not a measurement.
{"formula": "TmP5", "space_group": "P2_1/m", "property": "Seebeck coefficient against doping and temperature", "of": {"carriers": "holes"}, "method": {"name": "Boltzmann equation at a constant relaxation time, on r²SCAN's bands with spin–orbit coupling", "program": "VASP 6.6.1 and BoltzTraP2 26.3.1", "known_error": "In our tests on 18 doped crystals with gaps under 1 eV in r²SCAN, it missed 76 measured coefficients by 24 μV/K in the median, and nine in ten by under 100."}, "notes": ["The bands are VASP's, with its own PAW files, since our DFT code can't give spin–orbit coupling with the PAW files that we made to hold 4f in the core. So their gap without the coupling can differ from the ground state's.", "BoltzTraP2 interpolated the bands from 318 k-points that symmetry leaves distinct, and misses further points near the edges by about 1 meV.", "The undoped values hang on the gap, and the coefficient above all on the assumption that electrons and holes have the same relaxation time. At 300 K they hold only for a perfect crystal, since a real one's defects can outnumber so few carriers.", "Each mass is that of one parabolic band with as many holes and the same conductivity or Seebeck coefficient. Those are of the holes alone, and count the undoped crystal's own among them.", "The values without an axis are for grains of all orientations side by side. In so low a symmetry the axes are the conductivity's principal ones, which are found anew at each doping and temperature.", "While one sign of carrier conducts, the coefficient depends on how the relaxation time changes with energy, and not on its length. The second set of values has scattering in proportion to the density of states, which in doped crystals missed measurements by more, nearly always falling short, and sometimes had the wrong sign.", "Doping only moves the Fermi level in the static crystal's bands, which is crude at 10²¹ per cm³. Phonon drag and polarons are left out, and whether the crystal can be so doped or so heated isn't calculated.", "The remaining notes are on the crystal's structure and ground state.", "Tm is calculated as trivalent, with its 4f electrons held in the core, so their moment and levels are left out. Its PAW file is pslibrary's, regenerated with an added f projector that was set by agreement with VASP.", "Tm's empty 4f level may really lie below the conduction band, and narrow the gap."], "caution": "Some of these results are doubtful; see the notes after them.", "structure": {"cell": {"a": 4.926, "b": 9.335, "c": 5.314, "beta": 102.45}, "sites": [["Tm", "2e", 0.0014, 0.25, 0.3474], ["P", "2e", 0.275, 0.25, 0.8916], ["P", "4f", 0.285, 0.5286, 0.4041], ["P", "4f", 0.3841, 0.5929, 0.0437]], "relaxed_in": "r²SCAN", "starting_structure": "a calculated one from the Materials Project"}, "values": {"net_doping_per_cm3": [1e+18, 1e+19, 1e+20, 1e+21], "seebeck_coefficient_microvolt_per_K": {"300 K": [445, 254, 99, 51], "600 K": [-17, 307, 189, 92], "900 K": [-105, 12, 240, 124]}, "seebeck_coefficient_with_scattering_by_density_of_states_microvolt_per_K": {"300 K": [385, 197, 46, 6], "600 K": [-114, 209, 100, 7], "900 K": [-184, -118, 118, 24]}, "seebeck_coefficient_by_axis_microvolt_per_K": {"best conducting": {"300 K": [447, 256, 102, 54], "600 K": [-26, 312, 196, 96], "900 K": [-112, 10, 247, 126]}, "second": {"300 K": [447, 255, 101, 49], "600 K": [154, 338, 193, 85], "900 K": [-207, 134, 250, 116]}, "third": {"300 K": [437, 247, 86, 45], "600 K": [-182, 230, 161, 94], "900 K": [13, -136, 194, 139]}}, "conductivity_over_relaxation_time_1e18_per_ohm_m_s": {"300 K": [0.039, 0.39, 3.4, 20], "600 K": [0.16, 0.35, 2.9, 19], "900 K": [0.88, 0.83, 2.4, 17]}, "conductivity_over_relaxation_time_by_axis_1e18_per_ohm_m_s": {"best conducting": {"300 K": [0.051, 0.5, 4.5, 29], "600 K": [0.22, 0.46, 3.9, 27], "900 K": [1.2, 1.1, 3.4, 25]}, "second": {"300 K": [0.045, 0.44, 3.9, 25], "600 K": [0.14, 0.39, 3.4, 23], "900 K": [0.72, 0.75, 2.9, 20]}, "third": {"300 K": [0.022, 0.22, 1.8, 5.5], "600 K": [0.13, 0.19, 1.3, 6.0], "900 K": [0.7, 0.6, 1.1, 6.2]}}, "undoped_seebeck_coefficient_microvolt_per_K": {"300 K": -138, "600 K": -116, "900 K": -117}, "undoped_seebeck_coefficient_with_scattering_by_density_of_states_microvolt_per_K": {"300 K": -168, "600 K": -189, "900 K": -190}, "undoped_seebeck_coefficient_by_axis_microvolt_per_K": {"best conducting": {"300 K": -166, "600 K": -130, "900 K": -125}, "second": {"300 K": -347, "600 K": -247, "900 K": -213}, "third": {"300 K": 155, "600 K": 54, "900 K": -2}}, "undoped_conductivity_over_relaxation_time_1e18_per_ohm_m_s": {"300 K": 0.0027, "600 K": 0.17, "900 K": 0.9}, "undoped_conductivity_over_relaxation_time_by_axis_1e18_per_ohm_m_s": {"best conducting": {"300 K": 0.0036, "600 K": 0.23, "900 K": 1.2}, "second": {"300 K": 0.0025, "600 K": 0.15, "900 K": 0.74}, "third": {"300 K": 0.0021, "600 K": 0.13, "900 K": 0.7}}, "undoped_carriers_of_each_sign_per_cm3": {"300 K": 2.8e+16, "600 K": 1.9e+18, "900 K": 1.1e+19}, "fermi_level_below_the_valence_band_top_eV": {"300 K": [-0.07, 0.0, 0.1, 0.29], "600 K": [-0.16, -0.08, 0.06, 0.27], "900 K": [-0.18, -0.15, 0.0, 0.24]}, "conductivity_mass_in_electron_masses": {"300 K": [0.72, 0.73, 0.83, 1.4], "600 K": [0.88, 0.89, 0.98, 1.5], "900 K": [1.1, 1.1, 1.2, 1.7]}, "seebeck_mass_in_electron_masses": {"300 K": [0.7, 0.7, 0.76, 1.7], "600 K": [0.84, 0.85, 0.95, 1.6], "900 K": [1.1, 1.1, 1.2, 1.6]}, "highest_power_factor_over_relaxation_time_1e10_W_per_m_K2_s": {"300 K": 5.1, "600 K": 16, "900 K": 26}, "doping_at_that_power_factor_per_cm3": {"300 K": 1e+21, "600 K": 1e+21, "900 K": 9e+20}, "seebeck_coefficient_at_that_power_factor_microvolt_per_K": {"300 K": 51, "600 K": 93, "900 K": 128}, "with_a_coefficient_of_at_least_100_microvolt_per_K": {"highest_power_factor_over_relaxation_time_1e10_W_per_m_K2_s": {"300 K": 3.4, "600 K": 15}, "doping_at_that_power_factor_per_cm3": {"300 K": 6e+19, "600 K": 8e+20}, "seebeck_coefficient_at_that_power_factor_microvolt_per_K": {"300 K": 130, "600 K": 101}}, "gap_of_these_bands_eV": 0.33}, "ground_state": {"method": "r²SCAN", "program": "our DFT code", "energy_above_hull_meV_per_atom": 0, "magnetic_order_without_4f_moments": "none"}, "notes_on_the_results": {"notes": ["The undoped crystal's own electrons and holes change the coefficient by 10 μV/K or more up to 10¹⁹ per cm³ at 600 K and up to 10²⁰ at 900 K, and the second set's often at heavier doping and lower temperature too. Those values, of which some even have their sign reversed, hang on the gap, and on giving electrons and holes the same relaxation time. r²SCAN usually makes a gap too narrow. In our DFT code and without spin–orbit coupling, HSE06 gives these bands a gap of 0.69 eV.", "The bands have a gap of 0.33 eV, against a gap of 0.33 eV without spin–orbit coupling. The 4f electrons of Tm are held in the core. That leaves out their moments, which would scatter the carriers, and their levels, which may lie in the gap and trap them.", "Within 0.3 eV of their top, the valence bands have maxima at the zone-boundary point k = (0.5, 0, 0) (one valley) and at the zone-boundary point k = (0.5, 0, 0) (one valley, 0.29 eV lower). Here k is in the reciprocal axes of the conventional cell. Valleys with a barrier of under 15 meV between them count as one.", "The highest power factor is sought among the dopings of 10¹⁷ to 10²¹ per cm³ that give the coefficient the carriers' own sign, and leave the Fermi level within 0.5 eV of the gap. At 300 K it is still rising at one of those limits. At 300 and 600 K its coefficient is under 100 μV/K in size, so the carriers' own conduction of heat would leave a poor thermoelectric.", "The remaining notes are on the crystal's structure and ground state.", "In r²SCAN, a gap as narrow as this crystal's is often half the real one, or less."]}, "run_times": {"this_property": ["VASP, r²SCAN single point, 2 runs (12 atoms): 71 s (24 k-points, light settings) and 2.0 min (84 k-points) on 4 vCPUs (Intel Xeon).", "VASP, r²SCAN single point with band energies (12 atoms, 84 k-points, bands at 233 k-points): 4.7 min on 16 vCPUs (AMD EPYC).", "VASP, r²SCAN+SOC single point with band energies, 3 runs (12 atoms, 90 k-points): from 12 min (bands at 58 k-points) to 4.1 h (bands at 130 k-points) on 16 vCPUs, summing to 5.0 h.", "BoltzTraP2, band interpolation and Boltzmann transport (12 atoms, 7 bands, 318 irreducible k-points): 3 s on 4 vCPUs (AMD EPYC).", "BoltzTraP2, band interpolation and search for valleys (12 atoms, 7 bands, 318 irreducible k-points): 2 s on 4 vCPUs (AMD EPYC).", "Together these used 81 vCPU-hours."]}}